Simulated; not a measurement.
{"formula": "Cu3PS4", "space_group": "Pmn2_1", "property": "the gap and the moments in HISS, a hybrid with two range separations", "method": {"name": "a middle-range hybrid, starting from the crystal as relaxed in r²SCAN", "program": "dft", "run_in": "HISS", "in_general": "HISS has exact exchange only at middle range (Lucero et al., 2012). Spin–orbit coupling and zero-point motion are left out. Allowing for those, in our tests it usually beat HSE06 in main-group semiconductors above 1.5 eV (tetrahedral ones mostly within 0.3), copper and silver halides, and wide-gap ionic crystals, though there it stays too narrow. Narrower gaps were too wide, and transition-metal oxides' by up to 3 eV. The DFT code gives the levels and the moments, and our own scripts find the band edges among them.", "caveats": ["The authors of HISS fitted its three parameters partly to the band gaps of a small set of solids, and this crystal may have been among them."]}, "notes": ["The DFT code calculated the crystal as relaxed in r²SCAN, with no atom moved, in HISS, which has exact exchange only at middle range, on PBE: at most 36%, where two electrons are 0.8 Å apart, and none where they meet or are far apart."], "values": {"band_gap_by_HISS_in_eV": 2.72, "excess_of_the_least_direct_gap_over_the_band_gap_by_HISS_in_eV": 0.19}, "structure": {"cell": {"a": 7.22, "b": 6.291, "c": 6.038}, "sites": [["Cu", "2a", 0, 0.1514, 0], ["Cu", "4b", 0.2471, 0.3248, 0.4924], ["P", "2a", 0, 0.8256, 0.5027], ["S", "2a", 0, 0.1355, 0.6231], ["S", "2a", 0, 0.8213, 0.158], ["S", "4b", 0.2372, 0.668, 0.6183]], "relaxed_in": "r²SCAN", "starting_structure": "a measured one from the Crystallography Open Database"}, "notes_on_the_results": {"notes": ["Band gap (HISS): 2.72 eV, indirect, from Γ to a point near k = (0, 0, 0.4). The least direct gap is 2.90 eV, at Γ. r²SCAN's own gap is 1.39 eV, from the zone-boundary point k = (0, 0.5, 0) to a point near k = (0, 0, 0.4), and its least direct gap is 1.45 eV. Here k is in the reciprocal axes of the conventional cell."]}, "run_times": {"this_calculation": ["HISS single point with band energies (16 atoms, 54 k-points, bands at 6 k-points): 4.9 min on 16 vCPUs (Intel Xeon)."]}}